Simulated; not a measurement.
{"formula": "Ta4C2SbAs", "space_group": "P-6m2", "property": "optical response and colour of a metal", "method": {"name": "r²SCAN", "program": "dft", "known_error": "In our tests on 21 metals, its reflectance near 633 nm missed the measured one by 4 percentage points in the median, but by 19 to 28 in copper, TiN and AuAl₂, and in an earlier test by 38 in VN."}, "notes": ["The spectrum is that of independent particles, without local fields or spin–orbit coupling. The free electrons' damping isn't calculated, but taken as 0.1 eV. The transitions between bands are smeared by 0.1 eV, and their lifetimes, which would smooth peaks and dips, are left out.", "A reflectance is a flat surface's at normal incidence, and the colour is that of its mirror reflection in daylight. They and ε are means over polarisations. The film is free-standing and has that mean ε, and the sunlight is AM1.5G. The sphere is far smaller than the wavelength, and a value for a range is a mean over photon energy.", "The lowest plasmon is taken as the first energy at which ε₁ rises through zero with an ε₂ under 2, or under 5 if that zero is sharp. The strongest peak of energy loss can lie far higher. Over 8 eV ε₁ often grazes zero, so the plasmon can be many eV wide, and another zero could have counted. Its energy hasn't been tested against measurement."], "values": {"unscreened_plasma_energy_of_free_electrons_eV": 4.63, "polarisation_of_plasmon_and_onset": "none, as they are those of the mean ε", "lowest_plasmon_eV": 21.42, "interband_onset_eV": null, "reflectance_percent": {"450 nm": 47, "550 nm": 55, "633 nm": 60, "650 nm": 60}, "permittivity_at_633_nm": {"ε1": -3.0, "ε2": 27}, "interband_ε2": {"0.5 eV": 57, "0.75 eV": 34, "1 eV": 27, "1.25 eV": 28, "1.5 eV": 34, "2 eV": 26, "3 eV": 14, "5 eV": 12}, "plasmonic_quality_−ε1/ε2_at_633_nm": 0.11, "colour_CIELAB": {"L*": 80, "a*": 0, "b*": 8, "C*": 8}, "sunlight_absorbed_by_an_opaque_piece_percent": 42, "daylight_through_a_10_nm_film_percent": 21, "width_of_hyperbolic_range_eV": 0.0, "absorption_of_a_small_sphere_in_water_um2_per_um3": {"400 to 700 nm": 14, "700 to 1350 nm": 4.4}, "mean_interband_ε2_from_800_to_2500_nm": 34}, "structure": {"cell": {"a": 3.348, "c": 12.339}, "sites": [["Ta", "2g", 0, 0, 0.352], ["Ta", "2h", "1/3", "2/3", 0.1745], ["C", "2i", "2/3", "1/3", 0.2605], ["Sb", "1a", 0, 0, 0], ["As", "1d", "1/3", "2/3", 0.5]], "relaxed_in": "r²SCAN", "starting_structure": "a calculated one from the Open Quantum Materials Database"}, "ground_state": {"method": "r²SCAN", "program": "dft", "energy_above_hull_meV_per_atom": 93, "magnetic_order": "none"}, "notes_on_the_results": {"notes": ["The free electrons' plasma energy is 4.63 eV (4.6 across c and 4.7 along c). The mean ε₁ first rises through zero at 1.02 eV, but with an ε₂ of 29 that is too damped to count as a plasmon. The lowest zero that is sharp, or has little loss, is the plasmon at 21.42 eV.", "Up to 8 eV, the mean ε₂ of the transitions between bands has a local peak of 34 at 1.5 eV. It is already over 1 at 0.3 eV, the lowest energy that is looked at, so no onset is given. A clear window, in which it stays under 1 just above the plasmon, is looked for only where the plasmon lies under 5 eV.", "At 633 nm, depending on the polarisation, it reflects 58% across c and 64% along c, a contrast of 6 points.", "The absorption of a small sphere of it in water has no strong, clear peak between 0.5 and 5 eV, but rises to 42 μm² per μm³ by 5 eV. The sphere's plasmon needs ε₁ near −3.5 and a small ε₂.", "From 2.66 eV to 3.79 eV, ε₁ is negative for one polarisation and positive for another, and that is the widest of several such stretches. But to count as hyperbolic it has to be larger in size than ε₂ in both, and no such range is 0.05 eV wide. Within that stretch it comes nearest at 3.19 eV, where ε is 3.2 + 12i across c and −3.6 + 14i along c."]}, "run_times": {"this_property": ["r²SCAN single point with independent-particle optics (8 atoms, 676 k-points, 104 bands, k·p interpolation between the k-points): 74 s on 4 vCPUs (Intel Xeon)."]}}